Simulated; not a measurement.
{"formula": "AgPd(SO4)2", "space_group": "C2/m", "property": "band gap and magnetic moments under pressure", "method": {"name": "r²SCAN, from cells of slightly less and more volume with the shape and atoms relaxed, at 0 K", "program": "dft", "known_error": "In our tests of r²SCAN on nine mostly stiff crystals without moments, the gap's dE/d ln V was on average 1.0 eV from the measured one and its dE/dP 7 meV per GPa, though a soft crystal's error per GPa can be many times that, and those tests say nothing of a magnet's slopes."}, "notes": ["The remaining notes are on the crystal's structure and ground state.", "r²SCAN can choose the wrong magnetic order, or give one to a crystal that really has none."], "caution": "Some of these results are doubtful; see the notes after them.", "values": {"gap_slope_with_pressure_meV_per_GPa": -9.7, "gap_slope_with_log_volume_eV": 0.42, "least_direct_gap_slope_with_log_volume_eV": -0.11, "log_moment_slope_with_log_volume": -0.14, "hydrostatic_bulk_modulus_GPa": 43.0}, "structure": {"cell": {"a": 8.281, "b": 5.158, "c": 7.241, "beta": 88.09}, "sites": [["Ag", "2a", 0, 0, 0], ["Pd", "2c", 0, 0, 0.5], ["S", "4i", 0.3614, 0, 0.7185], ["O", "4i", 0.2643, 0, 0.5548], ["O", "4i", 0.2767, 0, 0.8966], ["O", "8j", 0.0286, 0.2629, 0.2872]], "relaxed_in": "r²SCAN", "starting_structure": "a calculated one, made by putting other elements into a structure from the Materials Project or the Crystallography Open Database and relaxing it with the learned potential PET-OMat"}, "ground_state": {"method": "r²SCAN", "program": "dft", "energy_above_hull_meV_per_atom": 0, "band_gap_eV": 0.35, "magnetic_order": "antiferromagnetic"}, "notes_on_the_results": {"notes": ["With 1% less and more volume (steps of 0.01 in ln V), and the shape and atoms relaxed, in the same magnetic order, the pressure changes by +0.45 and −0.41 GPa, which is a bulk modulus of 43.0 GPa. Each 1% of volume changes a by 0.48%, b by 0.10% and c by 0.44%, and the angles too.", "The r²SCAN gap changes by −4 meV when squeezed and by +4 meV when stretched, so dE/d ln V is 0.42 eV and dE/dP is −9.7 meV per GPa.", "The least direct gap changes by +1 meV when squeezed and by −1 meV when stretched, so its dE/d ln V is −0.11 eV and its dE/dP is 2.5 meV per GPa.", "The integral of the spin density's size, which is 0.09 μB per atom, changes by +0.15% when squeezed and by −0.13% when stretched, so d ln m/d ln V is −0.14.", "A slope of under 1 eV in the volume is within the method's error, so even its sign is unsure.", "The remaining notes are on the crystal's structure and ground state.", "Without a U, the gap in r²SCAN of a compound with moments on an open d shell can be several times too narrow."]}, "run_times": {"this_property": ["r²SCAN relaxation in a fixed cell, 9 runs (24 atoms, 135 k-points, spin-polarised): from 13 s (2 steps) to 88 s (7 steps) on 16 vCPUs (AMD EPYC), summing to 7.1 min.", "r²SCAN single point with band energies, 3 runs (24 atoms, 135 k-points, bands at 49 k-points, spin-polarised): 20 to 34 s each on 16 vCPUs (AMD EPYC), summing to 80 s.", "Together these used 2.3 vCPU-hours."]}}